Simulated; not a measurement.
{"formula": "DyCd2SbO6", "space_group": "R3", "property": "band gap", "method": {"name": "HSE06, without phonons or spin–orbit coupling, but for the values that name the coupling", "program": "our DFT code", "known_error": "In our tests on six semiconductors with 4f electrons in the core, HSE06's gap was narrower than the measured one, mostly an edge of absorption, by 0.35 eV on average and by up to 0.6."}, "notes": ["Real 4f levels can lie within the gap, and absorb light below it.", "The remaining notes are on the crystal's structure and ground state.", "Dy is calculated as trivalent, with its 4f electrons held in the core, so their moment and levels are left out. Its PAW file is pslibrary's, regenerated with an added f projector that was set by agreement with VASP.", "The ground state's values with spin–orbit coupling are our DFT code's without it, plus the changes that VASP finds in r²SCAN, since our DFT code can't add it with our PAW files that hold 4f electrons in the core."], "structure": {"cell": {"a": 5.597, "c": 14.551}, "sites": [["Dy", "3a", 0, 0, 0], ["Cd", "3a", 0, 0, 0.223], ["Cd", "3a", 0, 0, 0.7279], ["Sb", "3a", 0, 0, 0.5055], ["O", "9b", 0.0297, 0.7352, 0.5913], ["O", "9b", 0.0585, 0.344, 0.1003]], "relaxed_in": "r²SCAN", "starting_structure": "a calculated one from the Alexandria database"}, "values": {"band_gap_eV": 3.46, "gap_type": "direct", "valence_top_at": "Γ", "conduction_bottom_at": "Γ", "least_direct_gap_eV": 3.46, "band_gap_with_spin_orbit_eV": 3.45, "least_direct_gap_with_spin_orbit_eV": 3.45}, "ground_state": {"method": "r²SCAN", "program": "our DFT code", "energy_above_hull_meV_per_atom": 6, "band_gap_eV": 2.46, "band_gap_with_spin_orbit_eV": 2.45, "magnetic_order_without_4f_moments": "none"}, "notes_on_the_results": {"notes": ["The gap with spin–orbit coupling is HSE06's, less the 0.01 eV that the coupling takes from the gap in VASP's r²SCAN on this structure. That is only an estimate. The least direct gap with it is estimated in the same way. The coupling can't be added in our DFT code, since our PAW files with 4f electrons in the core are only scalar-relativistic."]}, "run_times": {"this_property": ["Our DFT code, HSE06 single point (10 atoms, 4×4×4 k-mesh): 27 s on 16 vCPUs (Intel Xeon)."]}}